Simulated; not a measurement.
{"formula": "Cr3N2", "space_group": "R-3c", "property": "plasma frequency and Fermi velocity", "method": {"name": "r²SCAN", "program": "The DFT code and BoltzTraP2 26.3.1", "known_error": "In our tests on 28 metals, its plasma frequencies missed the measured ones by 13% in the median and were mostly too high, most of all in the magnets Fe and FeSn, at 1.7 and 2.6 times the measured."}, "notes": ["BoltzTraP2 interpolated the bands from 580 irreducible k-points. The sums over the Fermi surface are at 300 K, without spin–orbit coupling, averaged over magnetic domains. The plasma frequency is Drude's, unscreened. All electrons are taken to have one mean free path λ, which isn't calculated. Correlations that make electrons heavier are left out.", "These are the figures of the magnetic order that is given, and can change much with that order.", "The remaining notes are on the crystal's structure and ground state.", "r²SCAN can give a metal moments that are too large, or that the real one lacks, and can choose the wrong order.", "r²SCAN puts the magnetic metals Cr, Fe and Co too low in energy beside many of their compounds, so this crystal's energy above the hull may be too high."], "caution": "The crystal's structure or ground state is in some doubt; see the notes after the results.", "structure": {"cell": {"a": 4.866, "c": 14.393}, "sites": [["Cr", "18e", 0.3239, 0, 0.25], ["N", "12c", 0, 0, 0.1588]], "relaxed_in": "r²SCAN", "starting_structure": "a calculated one from the Alexandria database"}, "values": {"plasma_frequency_eV": 2.12, "rms_fermi_velocity_1e5_m_per_s": 2.25, "resistivity_times_mean_free_path_1e-16_ohm_m2": 26.4, "lowest_plasma_frequency_eV": 2.0, "highest_plasma_frequency_eV": 2.19, "resistivity_times_mean_free_path_along_best_axis_1e-16_ohm_m2": 24.7, "resistivity_times_mean_free_path_along_worst_axis_1e-16_ohm_m2": 30.4, "spin_polarisation_of_current_percent": 32}, "ground_state": {"method": "r²SCAN", "program": "dft", "energy_above_hull_meV_per_atom": 233, "magnetic_order": "ferrimagnetic", "kind_of_order_is_decided_in_this_method": false}, "notes_on_the_results": {"notes": ["The plasma frequency is 2.19 eV in the ab plane and 2.00 along c, with a root mean square of 2.12.", "The resistivity times λ is 24.7 × 10⁻¹⁶ Ω m² in the ab plane and 30.4 along c, with a harmonic mean of 26.4.", "The mean plasma frequency is 1.72 eV for the majority spin and 1.24 eV for the minority spin, which add in squares. In these sums the two spins have 0.28 and 0.06 states per eV and atom, with root-mean-square velocities of 2.01 and 3.13 × 10⁵ m/s. With one relaxation time, the current's spin polarisation is 32%, in favour of the majority spin.", "The remaining notes are on the crystal's structure and ground state.", "Another structure of this formula, one from the Materials Project in space group I4/mmm, lies 149 meV per atom below the crystal.", "The magnetic order is undecided, since the lowest states are too close to rank with confidence.", "A non-collinear magnetic order, of which none was calculated, is likely to be lower.", "In its magnetic order, a distortion strains the crystal by up to 1.7% and shifts atoms by up to 0.04 Å, which is averaged out in the structure that is given."]}, "run_times": {"this_property": ["r²SCAN single point with band energies, 3 runs (10 atoms, 1,024 k-points, spin-polarised): from 20 s (bands at 227 k-points) to 29 s (bands at 580 k-points) on 16 vCPUs (AMD EPYC), summing to 69 s.", "BoltzTraP2, band interpolation and Boltzmann transport, 2 runs (10 atoms, 12 bands): 6 s (227 irreducible k-points) and 6 s (580 irreducible k-points) on 4 vCPUs (AMD EPYC).", "Together these used 19 vCPU-minutes."]}}